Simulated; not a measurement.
{"material": "rutile TiO₂ with 1 Ba for Ti and 2 F for O in 16 formula units, in the lowest arrangement found, stress-free", "wanted": "its permittivity, soft modes and gap, as a capacitor's dielectric", "series": ["rutile TiO₂ with 1 Ba for Ti in 16 formula units, made neutral, in the lowest arrangement found, stress-free: what makes it neutral changes", "rutile TiO₂ with 1 M for Ti and 2 F for O in 16 formula units, in the lowest arrangement found, stress-free: M changes", "rutile TiO₂ with n times 1 Ba for Ti and 2 F for O, in the lowest arrangement found, stress-free: the share changes"], "method": "Plane-wave PAW DFT in VASP 6.6.1 (a patched build, r10), at 0 K and without spin, in a neutral periodic cell, Ti₁₅BaO₃₀F₂. It has a cutoff of 600 eV, mostly the GW potentials, a correction for Pulay stress, and 8 k-points, moved a quarter of a step off Γ. The learned potential PET-MAD relaxed all 88 distinct arrangements of the added and missing atoms. It then searched for distortions from 222 shaken starts, and PBEsol relaxed its lowest 7 minima and went on from the lowest. The arrangements had two searches, of which the second and longer favoured symmetric ones, and replaced the first only if PBEsol put it 3 meV per formula unit lower. Each functional relaxed the atoms and the lattice itself, and went on downhill wherever a vibration at Γ was unstable, alone or with a strain, whose stiffness was taken from the learned potential. So only distortions with this cell's period were tried. Force constants are by central differences: along all 141 directions in PBEsol, and along the soft and polar ones (28 in r²SCAN+rVV10 and 33 in the LDA) in the others, with PBEsol's between the rest. Optical permittivities and Born charges are by perturbation theory, which VASP doesn't have for meta-GGAs. So each permittivity that is labelled r²SCAN+rVV10 has that functional's structure and forces, but PBEsol's optical part and Born charges on that structure. For fields of 1 MV/cm, the atoms are relaxed at fixed strain under the field's forces on their zero-field Born charges, with the symmetry that the field leaves. Gaps are on a finer mesh through Γ. A hybrid's is for the r²SCAN+rVV10 structure, as PBEsol's gap there plus the hybrid's change from it on a coarse mesh. The dielectric-dependent hybrid is PBE0 with its share of exact exchange set to 1 over PBEsol's mean optical permittivity there.", "definitions": "Permittivities are relative and at fixed strain, for one domain with classical ions at 0 K, and have no part from moving walls, hopping defects or carriers. a, b and c are the conventional axes of the ideal rutile structure, as this cell deforms them. Where it shears them, values along a, b and c are along the three perpendicular directions that lie nearest to them. A mean is a third of the trace. A numerical range is for every force constant being 0.1 eV/Å² stiffer or softer, and a permittivity is given as over a value where a direction that carries a dipole is too flat to resolve. The permittivity between two fields is the change in electric displacement over the change in field, each applied to the relaxed cell. An axis's soft mode is the lowest transverse vibration that gives at least a tenth of the ions' permittivity along it, or else the one that gives most. Where several give about a tenth, a slight change in the forces can change which that is. A negative frequency is an imaginary one. A polar distortion is one that allows a polarisation which the ions on their ideal sites wouldn't, and may be only a dopant's off-centring. Shifts are from the nearest ideal sites, less the anions' mean shift. Their polarisation has no part from the electrons, and includes that of the atoms that move around a dopant or vacancy, which isn't ferroelectricity. Space groups hold within 0.012 Å, and coordinations are Hoppe's effective ones. A cell's framework is the bonds of the cations on Ti's sites, up to 1.3 times each one's mean length. The cell counts as its phase while it keeps most of the ideal framework's bonds, gains few others, and keeps roughly its shape, so it may be tilted, distorted, or rebuilt around a dopant.", "known_errors": ["Against measurements, where the first method is judged by marks that were set beforehand. In these checks alone, a cell with any polar distortion counts as having a 1/ε of 0, since none of the measured crystals is ferroelectric.", "1/ε of rutile, anatase, SnO₂ and GeO₂ at room temperature, in r²SCAN+rVV10, PBEsol and the LDA: 7 values are off by a mean 27%, 31% and 21%, or with signs −23%, −31% and −19% (mark 20%). That misses.", "1/ε of rutile, titanates and BaZrO₃ under 50 K, in r²SCAN+rVV10, PBEsol and the LDA: 6 values are off by a mean 32%, 49% and 31%, or with signs −27%, −49% and −2.7% (mark 20%). That misses.", "1/ε between undoped oxides or their axes, in r²SCAN+rVV10, PBEsol and the LDA: 20 changes are off by 23%, 24% and 26% of their mean size (mark 50%); the sign is right in 20, 20 and 20 of 20 (mark 80%). That passes. Scored again afterwards, with each polar cell's own permittivity: 20 changes are off by 24%, 26% and 26% of their mean size; the sign is right in 20, 19 and 20 of 20.", "1/ε with doping or alloying, in rutile, perovskites and MgO, where Al in rutile has only a sign, in r²SCAN+rVV10, PBEsol and the LDA: 7 changes are off by 132%, 122% and 136% of their mean size (mark 50%); the sign is right in 8, 5 and 7 of 10 (mark 80%). That misses. Scored again afterwards, with each polar cell's own permittivity: 7 changes are off by 62%, 72% and 63% of their mean size; the sign is right in 8, 6 and 7 of 10.", "SrTiO₃'s permittivity between ±1 MV/cm at room temperature, from a fit that is probably extrapolated, and which of two directions in rutile a field lowers more, in r²SCAN+rVV10, PBEsol and the LDA: 1 value is off by 39%, 54% and 17%, or with signs 39%, 54% and 17% (mark 30%); the sign is right in 1, 1 and 1 of 1 (mark 100%). That misses.", "Undoped oxides' soft modes at room temperature, in r²SCAN+rVV10, PBEsol and the LDA: 11 values are off by a mean 17%, 27% and 15%, or with signs −14%, −27% and −9% (mark 15%). That misses.", "Undoped oxides' lattice constants at room temperature, in r²SCAN+rVV10, PBEsol and the LDA: 12 values are off by a mean 0.2%, 0.3% and 1.2%, or with signs −0.2%, −0.3% and −1.2% (mark 0.5%). That passes.", "Undoped oxides' optical permittivity, which for the first method is PBEsol's on its structure, in r²SCAN+rVV10, PBEsol and the LDA: 7 values are off by a mean 15%, 16% and 15%, or with signs 15%, 16% and 15% (mark 10%). That misses.", "Undoped oxides' gaps, mostly optical ones, in HSE06, the dielectric-dependent hybrid, r²SCAN+rVV10, PBEsol and the LDA: 18 values are off by a mean 8%, 6%, 29%, 42% and 40%, or with signs −2.6%, 3.0%, −29%, −42% and −40% (mark 10%); 11 changes are off by 38%, 20%, 38%, 48% and 43% of their mean size (mark 50%); the sign is right in 10, 11, 10, 9 and 10 of 11 (mark 80%). That passes.", "Undoped rutile TiO₂ is much too soft here. Its permittivity in r²SCAN+rVV10 is about 270 along a and 440 along c, against a measured 90 and 167 at room temperature, and 115 and 251 at 4 K (Samara and Peercy). So it probably turns polar too readily with strain or dopants. In PBEsol even the stress-free crystal distorts, by its vibration at (½, ½, ¼), which the real one doesn't.", "A ferroelectric cell's permittivity is that of one frozen domain. So a dopant or strain that makes it more polar can lower it here, and yet raise it at room temperature, by bringing the Curie point nearer. No such permittivity has a check against measurements.", "A finer k-mesh moved a soft mode's force constant by up to 0.1 eV/Å² in rutile, anatase and SrTiO₃, which is about 3% of a permittivity of 100, and 30% of one of 1,000. Equivalent axes can differ by as much. Four cases were repeated whole on finer meshes, which moved their gaps by under 1%.", "In the first 63 repeats in Quantum ESPRESSO, with other potentials, PBEsol's 1/ε differed by a median 3%. Soft crystals differed more: KTaO₃'s permittivity was about 330 here and 2,500 there, and BaO's 109 and 75.", "A doped cell is one arrangement, and not an average over them. So the arrangement, and the cell's shape, can decide the sign of a change, and of a trend with the share.", "The learned potential slightly favours polar forms. Of the first 135 cells that were searched again from another seed, two ended lower, by 1 and 4 meV per formula unit. "], "doubts": ["Some of these results are doubtful; see the notes after them."], "static_permittivity_along_a_b_c": {"r²SCAN+rVV10": [68.6, 80.7, 191], "PBEsol": [67.3, 82.9, 186], "LDA": [92.3, 98.5, 253]}, "mean_static_permittivity": {"r²SCAN+rVV10": 113, "PBEsol": 112, "LDA": 148}, "principal_static_permittivities": {"r²SCAN+rVV10": [56.9, 87.2, 196], "PBEsol": [56.8, 83.4, 196], "LDA": [70.1, 111, 263]}, "optical_permittivity_along_a_b_c": {"PBEsol on the r²SCAN+rVV10 structure": [6.34, 6.4, 7.44], "PBEsol": [6.2, 6.27, 7.33], "LDA": [6.57, 6.6, 7.61]}, "along c (the most polarisable axis in PBEsol)": {"static_permittivity's_numerical_range": {"r²SCAN+rVV10": [176, 209], "PBEsol": [171, 205], "LDA": [228, 287]}, "permittivity_between_fields_of_±1_MV_per_cm": {"r²SCAN+rVV10": 179, "PBEsol": 181, "LDA": 288}, "polarisation_gained_in_each_field_uC_per_cm2": {"r²SCAN+rVV10": [15.42, 16.08], "PBEsol": [15.65, 16.14], "LDA": [17.77, 33.0]}, "energy_stored_in_each_field_J_per_cm3": {"r²SCAN+rVV10": [7.36, 8.03], "PBEsol": [7.55, 8.17], "LDA": [8.09, 20.41]}}, "soft_mode_along_a_b_c_per_cm": {"r²SCAN+rVV10": [212, 155, 69], "PBEsol": [73, 54, 73], "LDA": [66, 153, 66]}, "its_share_of_the_ions'_permittivity": {"r²SCAN+rVV10": [0.14, 0.24, 0.1], "PBEsol": [0.11, 0.14, 0.33], "LDA": [0.11, 0.13, 0.39]}, "the_cell's_lowest_and_highest_optical_vibration_per_cm": {"PBEsol": [54, 843]}, "gap_eV": {"r²SCAN+rVV10": 2.4, "PBEsol": 2.11, "LDA": 1.95, "HSE06": 3.59, "dielectric-dependent hybrid": 3.39}, "dielectric-dependent_hybrid's_share_of_exact_exchange": 0.149, "space_group": {"r²SCAN+rVV10": "P1, whose arrangement is itself polar", "PBEsol": "P1, whose arrangement is itself polar", "LDA": "P1, whose arrangement is itself polar"}, "a_b_c_A": {"r²SCAN+rVV10": [4.663, 4.645, 3.028], "PBEsol": [4.67, 4.667, 3.019], "LDA": [4.62, 4.596, 2.993]}, "angles_deg": {"r²SCAN+rVV10": [89.9, 89.6, 89.0], "PBEsol": [89.8, 89.4, 88.8], "LDA": [90.0, 89.7, 89.3]}, "volume_per_formula_unit_A3": {"r²SCAN+rVV10": 32.78, "PBEsol": 32.89, "LDA": 31.78}, "mean_polar_shift_of_Ti_along_a_b_c_A": {"r²SCAN+rVV10": [0.066, -0.012, 0.032], "PBEsol": [0.074, -0.007, 0.043], "LDA": [0.053, -0.015, 0.025]}, "polarisation_of_the_ions'_shifts_by_formal_charges_uC_per_cm2": {"r²SCAN+rVV10": 14.2, "PBEsol": 15.8, "LDA": 12.5}, "what_explains_them_in_r²SCAN+rVV10": {"by_element": {"Ti": {"mean_bond_A": 1.943, "shortest_bond_A": 1.78, "coordination": 5.4, "largest_shift_A": 0.28, "mean_PBEsol_born_charge_along_a_b_c_e": [5.59, 5.68, 6.8]}, "Ba": {"mean_bond_A": 2.418, "shortest_bond_A": 2.347, "coordination": 6.2, "largest_shift_A": 0.38, "mean_PBEsol_born_charge_along_a_b_c_e": [2.93, 2.91, 3.57]}, "O": {"largest_shift_A": 0.54, "mean_PBEsol_born_charge_along_a_b_c_e": [-2.78, -2.83, -3.38]}, "F": {"largest_shift_A": 0.66, "mean_PBEsol_born_charge_along_a_b_c_e": [-1.68, -1.61, -2.07]}}, "framework's_bonds": {"ideal": 96, "lost": 0, "new": 2}, "valence_edge": {"over_the_mean_potential_at_the_oxygen_cores_eV": 122.7, "elements'_shares": {"O": 0.97}}, "conduction_edge": {"over_the_mean_potential_at_the_oxygen_cores_eV": 125.1, "elements'_shares": {"Ti": 0.96}}}, "changes": {"from": "rutile TiO₂, stress-free", "1000 over the mean static permittivity": {"r²SCAN+rVV10": 5.7, "PBEsol": 6.8, "LDA": 2.7, "methods_agree_on_the_sign": "yes"}, "the permittivity between fields of ±1 MV/cm along the most polarisable axis": {"r²SCAN+rVV10": -125.0, "PBEsol": -234.0, "LDA": 16.0, "methods_agree_on_the_sign": "no"}, "the gap, in eV": {"r²SCAN+rVV10": 0.19, "PBEsol": 0.24, "LDA": 0.11, "HSE06": 0.19, "dielectric-dependent hybrid": 0.39, "methods_agree_on_the_sign": "yes"}}, "r²SCAN+rVV10_structure": {"cell_A": [[4.723, 4.689, 6.076], [4.68, 4.677, -6.035], [-4.645, 4.6, -6.068]], "fractional_positions": {"Ti": "0.1176 0.3442 0.0000; 0.9861 0.9898 0.0267; 0.3902 0.1289 0.9967; 0.1486 0.8758 0.5011; 0.0113 0.5114 0.5003; 0.3830 0.6281 0.4898; 0.2574 0.2629 0.4942; 0.6342 0.3841 0.4842; 0.5109 0.0083 0.4985; 0.8677 0.1431 0.4697; 0.6253 0.8853 0.9948; 0.4920 0.4828 0.0013; 0.8479 0.6152 0.9993; 0.7380 0.2676 0.9712; 0.7640 0.7591 0.5027", "Ba": "0.2139 0.7798 0.9476", "O": "0.1049 0.0790 0.5266; 0.2314 0.2752 0.7024; 0.4793 0.0294 0.7022; 0.0262 0.4615 0.3138; 0.2743 0.2117 0.3137; 0.1531 0.1439 0.0027; 0.3445 0.3402 0.0100; 0.6044 0.1047 0.0021; 0.3027 0.6921 0.7791; 0.1466 0.6513 0.4944; 0.3508 0.8505 0.4975; 0.5271 0.4715 0.7976; 0.2032 0.7962 0.2137; 0.3924 0.4112 0.4837; 0.5903 0.6004 0.4869; 0.7684 0.2278 0.8024; 0.4999 0.4990 0.2031; 0.6436 0.1556 0.4898; 0.8456 0.3511 0.4941; 0.7289 0.2738 0.1938; 0.9653 0.0320 0.1986; 0.7275 0.7706 0.7066; 0.9764 0.5222 0.7062; 0.5387 0.9699 0.3160; 0.4365 0.9117 0.0203; 0.7882 0.7249 0.3174; 0.6524 0.6533 0.0054; 0.8540 0.8368 0.0096; 0.8971 0.3974 0.9999; 0.9105 0.8973 0.5250", "F": "0.0916 0.5547 0.0357; 0.9562 0.0368 0.7716"}}, "notes_on_the_results": {"doubts": ["The rutile cell is partly rebuilt, since its framework has 2 bonds that the ideal phase lacks.", "In PBEsol and the LDA the cell is polar, so its permittivity may be a frozen ferroelectric's, and far from that at room temperature."]}, "run_times": ["a search with the learned potential PET-MAD, 3 runs (48 atoms): 466 to 627 s each on 16 vCPUs (AMD EPYC).", "a search with the learned potential PET-MAD, 3 runs (48 atoms): 401 to 727 s each on 32 vCPUs (AMD EPYC, Intel Xeon).", "PBEsol relaxation in VASP, 23 runs (48 atoms): 148 to 1,363 s each on 32 vCPUs (AMD EPYC, Intel Xeon).", "PBEsol forces on displaced atoms in VASP, 26 runs (48 atoms): 1,081 to 3,087 s each on 32 vCPUs (AMD EPYC, Intel Xeon).", "r²SCAN+rVV10 relaxation in VASP, 4 runs (48 atoms): 600 to 1,994 s each on 32 vCPUs (AMD EPYC, Intel Xeon).", "PBEsol permittivity and Born charges by perturbation theory in VASP, 3 runs (48 atoms): 1,552 to 3,163 s each on 32 vCPUs (AMD EPYC).", "r²SCAN+rVV10 forces on displaced atoms in VASP, 18 runs (48 atoms): 965 to 1,980 s each on 32 vCPUs (AMD EPYC, Intel Xeon).", "r²SCAN+rVV10 relaxation under constant forces in VASP, 5 runs (48 atoms): 1,798 to 3,996 s each on 32 vCPUs (AMD EPYC, Intel Xeon).", "r²SCAN+rVV10 levels on a fine mesh in VASP (48 atoms): 1,795 s on 32 vCPUs (AMD EPYC).", "PBEsol relaxation under constant forces in VASP, 2 runs (48 atoms): 1,268 to 1,334 s each on 32 vCPUs (AMD EPYC).", "PBEsol levels on a fine mesh in VASP, 4 runs (48 atoms): 736 to 1,186 s each on 32 vCPUs (AMD EPYC).", "LDA relaxation in VASP, 3 runs (48 atoms): 186 to 1,106 s each on 32 vCPUs (AMD EPYC, Intel Xeon).", "LDA forces on displaced atoms in VASP, 9 runs (48 atoms): 252 to 2,324 s each on 32 vCPUs (AMD EPYC, Intel Xeon).", "LDA permittivity and Born charges by perturbation theory in VASP (48 atoms): 3,032 s on 32 vCPUs (Intel Xeon).", "LDA relaxation under constant forces in VASP, 6 runs (48 atoms): 300 to 1,338 s each on 32 vCPUs (AMD EPYC, Intel Xeon).", "LDA levels on a fine mesh in VASP (48 atoms): 1,087 s on 32 vCPUs (AMD EPYC).", "HSE06 single point in VASP, 3 runs (48 atoms): 1,711 to 1,825 s each on 32 vCPUs (AMD EPYC, Intel Xeon).", "dielectric-dependent hybrid single point in VASP (48 atoms): 1,980 s on 32 vCPUs (AMD EPYC)."]}